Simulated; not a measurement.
{"formula": "TaTe2", "space_group": "R-3m", "property": "optical response and colour of a metal", "method": {"name": "r²SCAN+rVV10", "program": "dft", "known_error": "In our tests on 21 metals, its reflectance near 633 nm missed the measured one by 4 percentage points in the median, but by 19 to 28 in copper, TiN and AuAl₂, and in an earlier test by 38 in VN."}, "notes": ["The spectrum is that of independent particles, without local fields or spin–orbit coupling. The free electrons' damping isn't calculated, but taken as 0.1 eV. The transitions between bands are smeared by 0.1 eV, and their lifetimes, which would smooth peaks and dips, are left out.", "A reflectance is a flat surface's at normal incidence, and the colour is that of its mirror reflection in daylight. They and ε are means over polarisations. The film is free-standing and has that mean ε, and the sunlight is AM1.5G. The sphere is far smaller than the wavelength, and a value for a range is a mean over photon energy. The dip is the lowest clear local minimum from 390 to 750 nm, and its place is only rough.", "Local fields would change ε most for light polarised perpendicular to its layers.", "The lowest plasmon is taken as the first energy at which ε₁ rises through zero with an ε₂ under 2, or under 5 if that zero is sharp. The strongest peak of energy loss can lie far higher."], "values": {"unscreened_plasma_energy_of_free_electrons_eV": 3.99, "least_unscreened_plasma_energy_over_polarisations_eV": 1.97, "polarisation_of_plasmon_and_onset": "across c", "lowest_plasmon_eV": 7.67, "interband_onset_eV": null, "reflectance_percent": {"450 nm": 27, "550 nm": 29, "633 nm": 38, "650 nm": 40}, "permittivity_at_633_nm": {"ε1": 2.4, "ε2": 6.1}, "dip_in_reflectance": {"wavelength_nm": 450, "reflectance_percent": 27}, "interband_ε2": {"0.5 eV": 16, "0.75 eV": 11, "1 eV": 8.7, "1.25 eV": 12, "1.5 eV": 11, "2 eV": 5.6, "3 eV": 6.0, "5 eV": 11}, "colour_CIELAB": {"L*": 62, "a*": 6, "b*": 4, "C*": 7}, "sunlight_absorbed_by_an_opaque_piece_percent": 58, "daylight_through_a_10_nm_film_percent": 58, "width_of_hyperbolic_range_eV": 0.26, "absorption_of_a_small_sphere_in_water_um2_per_um3": {"400 to 700 nm": 16, "700 to 1350 nm": 7.5}, "mean_interband_ε2_from_800_to_2500_nm": 11}, "measured": ["Measured on TaTe2 (C2/m): plasma energy 2.83 eV (in the basal plane, 300 K, ab-plane reflectance)."], "structure": {"cell": {"a": 3.687, "c": 21.109}, "sites": [["Ta", "3a", 0, 0, 0], ["Te", "6c", 0, 0, 0.2479]], "relaxed_in": "r²SCAN+rVV10", "starting_structure": "a calculated one from the Alexandria database"}, "ground_state": {"method": "r²SCAN+rVV10", "program": "dft", "energy_above_hull_meV_per_atom": 41, "magnetic_order": "none"}, "notes_on_the_results": {"notes": ["The free electrons' plasma energy is 3.99 eV (4.7 across c and 2.0 along c). The plasmon is given for light polarised across c, where the crystal conducts best. That polarisation's ε₁ first rises through zero at 2.10 eV, but with an ε₂ of 6.4 that is too damped to count as a plasmon. The lowest zero that is sharp, or has little loss, is the plasmon at 7.67 eV. By axis, the lowest plasmons are: 7.67 eV (a zero at 2.10 eV is too damped) across c and 0.58 eV along c.", "Up to 8 eV, the mean ε₂ of the transitions between bands has local peaks of 12 at 1.3 eV and 14 at 4.5 eV. For light polarised across c, the ε₂ of the transitions between bands is already over 1 at 0.3 eV, the lowest energy that is looked at, so no onset is given. A clear window, in which it stays under 1 just above the plasmon, is looked for only where the plasmon lies under 5 eV.", "At 633 nm, by axis, ε is −1.5 + 7.4i across c and 10 + 3.4i along c. Depending on the polarisation, it reflects 42% across c and 29% along c, a contrast of 13 points.", "Between 0.5 and 5 eV, a small sphere of it in water absorbs with its most prominent peak at 2.04 eV, where its cross-section for each volume is 19 μm² per μm³ and ε is −0.63 + 6.7i for the polarisation that absorbs most. By 5 eV that cross-section has risen further, to 40. The sphere's plasmon needs ε₁ near −3.5 and a small ε₂.", "From 0.63 eV to 0.89 eV the crystal is hyperbolic: ε₁ is negative for one polarisation and positive for another, and in both larger in size than ε₂. The loss matters least at 0.64 eV, where ε is −39 + 28i across c and 2.2 + 1.5i along c. Its lower end is set by the positive ε₁, and just beyond it ε is 1.5 + 1.7i along c. Its upper end is set by the negative ε₁, and just beyond it ε is −16 + 16i across c.", "The remaining notes are on the crystal's structure and ground state.", "The crystal lies 41 meV per atom above another structure of this formula, one from the Materials Project in space group C2/m."]}, "run_times": {"this_property": ["r²SCAN+rVV10 single point with independent-particle optics (3 atoms, 722 k-points, 361-point k-mesh for the optics, 52 bands, k·p interpolation between the k-points): 31 s on 4 vCPUs (AMD EPYC)."]}}